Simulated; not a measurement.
{"formula": "BaCuO2Br", "space_group": "Cmcm", "property": "spin–orbit splittings at the band edges", "method": {"name": "r²SCAN with spin–orbit coupling", "program": "dft", "known_error": "In our tests on 11 semiconductors with no atom heavier than tellurium, r²SCAN's split-off energies were typically 5% under the measured ones (in Carrier and Wei, arXiv:cond-mat/0403409), while its gaps are usually too narrow, and its spin splittings have had only one test against measurement (Sakano et al., arXiv:1205.3005)."}, "notes": ["The bands, and so the gap, were made self-consistent with spin–orbit coupling, with no atom moved.", "The crystal has an inversion, which with time reversal keeps every level twofold, so no band's spins are split.", "Coordinates of k are in the reciprocal axes of the conventional cell.", "The remaining notes are on the crystal's structure and ground state.", "In our tests on oxides and fluorides of Cu or Ag that is beyond divalent, the gap in r²SCAN was typically 45 to 65% narrower than HSE06's, which may itself be too wide."], "values": {"r²SCAN_gap_without_the_coupling_eV": 1.17, "r²SCAN_gap_with_the_coupling_eV": 1.16, "valence_top_at": "Γ", "conduction_bottom_at": "near k = (0.49, 0.21, 0.44)", "valence_spin_splitting_meV": 0, "valence_spin_splitting_coefficient_α_eV_Å": 0, "conduction_spin_splitting_meV": 0, "conduction_spin_splitting_coefficient_α_eV_Å": 0}, "structure": {"cell": {"a": 5.785, "b": 14.116, "c": 5.366}, "sites": [["Ba", "4c", 0, 0.1216, 0.25], ["Cu", "4c", 0, 0.4953, 0.25], ["O", "8e", 0.2874, 0, 0], ["Br", "4c", 0, 0.7415, 0.25]], "relaxed_in": "r²SCAN", "starting_structure": "a guess, made by putting other elements into another crystal's structure, and relaxing or resizing it with learned potentials"}, "ground_state": {"method": "r²SCAN", "program": "dft", "energy_above_hull_meV_per_atom": 0, "magnetic_order": "none"}, "notes_on_the_results": {"notes": ["Without the coupling, neither edge is a threefold level that lies clear of the other bands, so no split-off energy is given."]}, "run_times": {"this_property": ["r²SCAN+SOC single point with band energies (10 atoms, 48 k-points, with a search for the band edges over many further k-points): 10 s on 16 vCPUs (Intel Xeon)."]}}